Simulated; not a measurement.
{"title": "Dissociative adsorption, on bare Cu₂O(111): SiMe₃(NMe₂) dissociates at its bond to NMe₂", "sort": "dissociative adsorption", "process": "Steps of this sort occur in an inhibitor's adsorption for area-selective deposition. These molecules and this surface are one of many combinations that were calculated for comparison, and need not be a working process.", "equation": "SiMe₃(NMe₂) → SiMe₃* + NMe₂*", "notation": "A star marks what is bound to the surface. Me is methyl and NMe₂ is dimethylamido.", "surface": "bare Cu₂O(111)", "molecules": ["SiMe₃(NMe₂), (dimethylamino)trimethylsilane (DMATMS)"], "series": [{"series": "on several surfaces: SiMe₃(NMe₂) dissociates at its bond to NMe₂", "what_changes": "the surface", "here": "bare Cu₂O(111)"}], "method": {"slab": "The slab was cut from the bulk crystal, with 4 trilayers, of which the lowest 2 are held. Its back is bare and relaxed. The cell has r²SCAN+rVV10's own lattice constants. This is the stoichiometric face, whose singly bonded Cu have sunk sideways, 1.6 Å from their sites, and move easily. A face without them may be more stable, and wasn't tried. For this record DFT relaxed all but the 48 held atoms of the slab's 96 (Cu₆₄O₃₂), in a periodic cell of 11.96 by 11.96 Å at 120° (1.24 nm²) that is 27.5 Å high.", "dft": "Plane-wave PAW DFT in our DFT code, with a cutoff of 540 eV (around which the plane waves fade out), the Γ point alone, Gaussian smearing of 0.01 eV and a dipole correction. Each gas is one molecule in a box, at the same cutoff. Structures were converged on r²SCAN+rVV10's own forces, to 0.03 eV/Å unless a doubt says otherwise, by our optimiser, in which a learned potential only chooses the next point. Each energy is then a single point with a search for lower electronic states, magnetic ones included. The values in HSE06-D3(BJ), rev-vdW-DF2 and RPBE are such single points on r²SCAN+rVV10's structures, and not those methods' own minima or saddles. RPBE has no dispersion term, so can put a state that dispersion binds, as it does a large adsorbed molecule, far too high.", "search": "Paths were searched with the potential PET-MAD (PET-MAD-S 1.6, learned from r²SCAN without spin), with D3(BJ) added. From 8 choices of reacting atoms it relaxed 224 poses with the bonds half made, tried to climb from 36 of them to saddles, and drove the bonds from 20 other starts, and found 15 paths, repeats included. The choices were of these sorts: with the molecule's Si brought to an O atom bonded to three Cu, and its N to a Cu atom bonded to three Cu and one O; with the molecule's Si brought to an O atom bonded to four Cu, and its N to a Cu atom bonded to three Cu and one O. A second learned potential made 169 further searches for saddles and relaxed 200 poses of the adsorbed gas. 6 of the lowest paths were then tried in DFT. The record gives one that runs downhill from the gas if there is one, and otherwise the lowest, preferring those without side reactions. Each saddle has a negative curvature in DFT, and was followed down on both sides. A lower path, or another reaction altogether, may exist. Any barrier between the gas and the path's start wasn't searched for in DFT.", "warnings": "The optimiser's points go through the program's interface for dynamics, which can warn of a trajectory's energy whenever the search jumps to an unrelated structure. A real change of electronic state at a given structure shows against its single point, and is then listed as a doubt."}, "known_errors": ["This sort of step missed our check against measurements. Against 2 measured activation energies of water's and methanol's sticking on Si(001), with zero-point terms added, r²SCAN+rVV10 was off by 0.45 eV on average (123% of their mean size), and too low in each. On the same structures the error was 0.27 eV (74%) in HSE06-D3(BJ), 0.33 eV (92%) in rev-vdW-DF2, 0.15 eV (40%) in RPBE. An apparent activation energy of sticking is only a rough measure of the saddle's energy from the gas. No precursor was checked.", "In 97 random steps of this kind, searched with one potential, a second search with twice the tries found a path more than 0.1 eV lower, or one with no barrier, in 16, where barriers averaged 0.9 eV. Three slower ones hadn't ended, and neither search can find a mechanism that wasn't among its routes.", "On our structures, mostly of non-metals, VASP's single points repeated 133 of r²SCAN+rVV10's barriers to 0.008 eV on average (1% of their mean size), and 159 reaction energies to 0.012 eV (1%). A finer k-mesh moved such values by under 0.01 eV on average (under 1%), and by 0.17 eV at most.", "Energies are electronic ones, extrapolated to no smearing, with no zero-point, thermal or entropy terms and no spin–orbit coupling. They hold for this slab and coverage, and the slab's size wasn't varied for this case."], "reacting_bonds": {"site_and_mechanism": "with the molecule's Si brought to an O atom bonded to three Cu, and its N to a Cu atom bonded to three Cu and one O", "bonds_to_form": ["Si97–O95", "N111–Cu78"], "bonds_to_break": ["Si97–N111"]}, "outcome": "One saddle was found on the path.", "values": [{"quantity": "barrier", "definition": "The energy of the saddle less that of the path's start.", "eV": null}, {"quantity": "saddle's energy from the gas", "definition": "The energy of the saddle less that of the reactants apart. It's negative where the saddle lies below the gas's level.", "eV": null}, {"quantity": "reverse barrier", "definition": "The energy of the saddle less that of the path's end.", "eV": null}, {"quantity": "adsorption energy", "definition": "The energy of the path's start less that of the reactants apart. It's negative where the gas binds. The value includes a change of the surface's own, in which Cu57–Cu78, Cu78–Cu83, Cu78–Cu85 and Cu78–Cu90 parted. Only places near the reacting sites were searched.", "eV": {"r²SCAN+rVV10": -1.68, "HSE06-D3(BJ)": -1.81, "rev-vdW-DF2": -1.41, "RPBE": -0.01}, "agreement": "The slab's 3 methods with dispersion agree on the sign, and span 0.40 eV, or 24% of r²SCAN+rVV10's value."}, {"quantity": "reaction energy", "definition": "The energy of the path's end less that of the reactants apart. It's negative where the step releases energy. The product is the minimum in which this path ends, and may not be the lowest.", "eV": {"r²SCAN+rVV10": -1.27, "HSE06-D3(BJ)": -1.43, "rev-vdW-DF2": -0.94, "RPBE": 0.55}, "agreement": "The slab's 3 methods with dispersion agree on the sign, and span 0.49 eV, or 39% of r²SCAN+rVV10's value. RPBE, without dispersion, has the opposite sign to r²SCAN+rVV10."}, {"quantity": "reaction energy to the lowest product found", "definition": "The same equation's energy, to the lowest product of a separate search over sites and conformers, which a learned potential proposed and DFT relaxed. No path to that product was calculated. This case's series take this value. Its route or site, before it relaxed: with the molecule's Si brought to an O atom bonded to four Cu, and its N to a Cu atom bonded to three Cu and one O. In it O74 is bonded to Si97, Cu88 and Cu90; Cu80 is bonded to O72, N111, Cu87, Cu92, Cu81 and Cu59; Si97 is bonded to O74, C98, C106 and C102; N111 is bonded to C112, C110, Cu80 and Cu88. The surface has also rebuilt (Cu54–Cu79, Cu54–Cu90, Cu62–Cu82, Cu64–Cu77, Cu77–Cu84, Cu77–Cu91, Cu78–Cu82, Cu79–Cu90 and 2 more formed, and O71–Cu79, Cu77–Cu81, Cu77–Cu89, Cu78–Cu83 and Cu78–Cu85 parted), which the value includes. It's the lower of the two in r²SCAN+rVV10, but in HSE06-D3(BJ) the product of the plain reaction energy lies lower.", "eV": {"r²SCAN+rVV10": -1.51, "HSE06-D3(BJ)": -0.79, "rev-vdW-DF2": -1.18, "RPBE": 0.06}, "agreement": "The slab's 3 methods with dispersion agree on the sign, and span 0.72 eV, or 48% of r²SCAN+rVV10's value. RPBE, without dispersion, has the opposite sign to r²SCAN+rVV10."}], "notes": ["The search met a form of the surface 0.11 eV below the one that it began from, and energies count from the lower. A state that doesn't share that form may be too high by about as much.", "Where two minima follow each other on the path, the saddle between them wasn't located. They can differ in conformation or in bonding.", "No rate is given, since the barrier or the vibrations that were calculated don't support one."], "states": {"about": "All of these are r²SCAN+rVV10's, unless a key names another method. An atom's number is its place in the cell, and a bonded neighbour is any atom within about 1.3 times the sum of the covalent radii, which at a saddle can be a mere contact. Energies count from the surface before the step, with any arriving gas far away. An imaginary wavenumber is from DFT's curvature along a direction that the optimiser's model gave, so its size is a lower limit. A slab's gap and edges are those of the whole thin slab at its k-points, surface states and underside included, so they aren't the material's own. Where a molecule has no bound empty level, its LUMO is a state of its box. The dipole is the whole cell's, and is positive where its positive end is on top.", "in_order": [{"state": "the surface before the step", "is": "a minimum", "bonded_neighbours_Å": {"Cu78": "O70 1.89, Cu85 2.41, Cu83 2.43, Cu57 2.48, Cu90 2.54", "O95": "Cu92 1.80, Cu83 1.80, Cu87 1.81"}, "bader_charges_e": {"Cu78": 0.33, "O95": -1.07}, "gap_eV": {"r²SCAN+rVV10": 0.86, "HSE06-D3(BJ)": 2.03}, "band_edges_from_the_vacuum_eV": {"r²SCAN+rVV10": {"highest_filled": -5.04, "lowest_empty": -4.18}, "HSE06-D3(BJ)": {"highest_filled": -5.63, "lowest_empty": -3.61}}, "dipole_e_Å": 0.13}, {"state": "the arriving gas", "is": "a molecule of SiC₅H₁₅N", "lengths_Å": {"Si97–N111": 1.73}, "bonded_neighbours_Å": {"Si97": "N111 1.73, C102 1.87, C98 1.87, C106 1.88", "N111": "C112 1.45, C110 1.45, Si97 1.73"}, "bader_charges_e": {"Si97": 3.02, "N111": -1.51}, "homo_lumo_gap_eV": {"r²SCAN+rVV10": 4.76, "HSE06-D3(BJ)": 5.13}}, {"state": "the path's start", "is": "a minimum", "energy_eV": -1.68, "lengths_Å": {"Si97–O95": 3.94, "N111–Cu78": 1.97, "Si97–N111": 1.84}, "bonded_neighbours_Å": {"Cu78": "O70 1.88, N111 1.97, Cu92 2.74", "O95": "Cu92 1.80, Cu87 1.80, Cu83 1.81", "Si97": "N111 1.84, C102 1.85, C98 1.86, C106 1.87", "N111": "C110 1.49, C112 1.49, Si97 1.84, Cu78 1.97"}, "bader_charges_e": {"Cu78": 0.55, "O95": -1.09, "Si97": 2.98, "N111": -1.39, "sum over the atoms from the gas": 0.12}, "gap_eV": {"r²SCAN+rVV10": 0.89, "HSE06-D3(BJ)": 2.07}, "dipole_e_Å": 0.84, "other_bonds_since_the_reactants": "Cu57–Cu78, Cu78–Cu83, Cu78–Cu85 and Cu78–Cu90 parted"}, {"state": "intermediate 1", "is": "a minimum", "energy_eV": -1.65, "lengths_Å": {"Si97–O95": 3.93, "N111–Cu78": 1.98, "Si97–N111": 1.84}, "other_bonds_since_the_reactants": "Cu57–Cu78 and Cu78–Cu85 parted"}, {"state": "the saddle", "is": "a saddle", "energy_eV": -0.64, "lengths_Å": {"Si97–O95": 1.88, "N111–Cu78": 1.92, "Si97–N111": 2.14}, "angles_deg": {"N111–Si97–O95": 81, "Si97–N111–Cu78": 116}, "imaginary_wavenumber_per_cm": 45, "bonded_neighbours_Å": {"Cu78": "O70 1.86, N111 1.92, Cu83 2.62, Cu92 2.66", "O95": "Cu92 1.85, Cu87 1.87, Cu83 1.91, Si97 1.88", "Si97": "O95 1.88, C102 1.88, C106 1.91, C98 1.94, N111 2.14", "N111": "C112 1.48, C110 1.48, Cu78 1.92, Si97 2.14"}, "bader_charges_e": {"Cu78": 0.54, "O95": -1.3, "Si97": 2.96, "N111": -1.22, "sum over the atoms from the gas": 0.19}, "gap_eV": {"r²SCAN+rVV10": 0.84, "HSE06-D3(BJ)": 1.96}, "dipole_e_Å": 0.32, "other_bonds_since_the_reactants": "Cu78–Cu92 formed, and Cu57–Cu78, Cu78–Cu85 and Cu78–Cu90 parted"}, {"state": "intermediate 2", "is": "a minimum", "energy_eV": -1.29, "lengths_Å": {"Si97–O95": 1.72, "N111–Cu78": 1.81, "Si97–N111": 4.07}, "other_bonds_since_the_reactants": "Cu78–Cu82 formed, and Cu57–Cu78, Cu78–Cu83 and Cu78–Cu85 parted"}, {"state": "the path's end", "is": "a minimum", "energy_eV": -1.27, "lengths_Å": {"Si97–O95": 1.71, "N111–Cu78": 1.82, "Si97–N111": 4.02}, "bonded_neighbours_Å": {"Cu78": "N111 1.82, O70 1.86, Cu90 2.79", "O95": "Si97 1.71, Cu92 1.87, Cu83 1.90, Cu87 1.95", "Si97": "O95 1.71, C106 1.85, C102 1.86, C98 1.86", "N111": "C112 1.45, C110 1.45, Cu78 1.82"}, "bader_charges_e": {"Cu78": 0.5, "O95": -1.4, "Si97": 3.02, "N111": -1.11, "sum over the atoms from the gas": 0.32}, "gap_eV": {"r²SCAN+rVV10": 0.25, "HSE06-D3(BJ)": 1.06}, "dipole_e_Å": 0.45, "other_bonds_since_the_reactants": "Cu78–Cu83 and Cu78–Cu85 parted"}]}, "structures": {"about": "Positions in Å of the reacting groups and the atoms that hold them, with the vacuum along +z. The slab is periodic in its plane, so two bonded atoms may be printed a cell apart. The minima and saddles are r²SCAN+rVV10's.", "the path's start": "O70 8.85 5.66 12.43; Cu78 8.90 5.82 14.30; Cu83 7.43 3.06 13.73; Cu87 4.72 3.50 13.82; Cu90 11.85 5.18 13.74; Cu92 6.19 5.95 13.89; O95 6.25 4.24 14.44; Si97 7.82 6.35 17.37; C98 7.15 7.99 16.81; H99 6.44 7.90 15.99; H100 6.61 8.44 17.66; H101 7.94 8.69 16.52; C102 6.50 5.06 17.49; H103 5.62 5.51 17.95; H104 6.81 4.22 18.12; H105 6.20 4.66 16.51; C106 8.57 6.59 19.07; H107 9.14 5.73 19.42; H108 7.75 6.75 19.77; H109 9.22 7.47 19.12; C110 10.40 6.54 16.56; N111 9.16 5.76 16.25; C112 9.43 4.33 16.57; H113 10.22 7.60 16.40; H114 11.20 6.21 15.90; H115 10.71 6.37 17.59; H116 8.59 3.71 16.26; H117 9.60 4.20 17.65; H118 10.33 4.00 16.05", "the saddle": "O70 8.86 5.64 12.24; Cu78 8.68 5.36 14.06; Cu83 7.39 3.12 13.65; Cu87 4.71 3.57 13.89; Cu90 11.79 5.16 13.80; Cu92 6.10 5.97 13.98; O95 6.27 4.27 14.67; Si97 6.66 4.00 16.49; C98 4.79 3.53 16.70; H99 4.48 2.71 16.04; H100 4.59 3.19 17.72; H101 4.13 4.38 16.51; C102 7.49 2.31 16.52; H103 6.91 1.60 15.92; H104 7.47 1.94 17.55; H105 8.53 2.27 16.18; C106 6.72 4.79 18.24; H107 7.68 5.07 18.64; H108 6.29 4.03 18.90; H109 6.06 5.66 18.31; C110 8.10 6.61 16.40; N111 8.33 5.22 15.94; C112 9.56 4.75 16.61; H113 7.13 6.98 16.05; H114 8.87 7.29 16.02; H115 8.11 6.68 17.49; H116 9.91 3.82 16.18; H117 9.41 4.62 17.68; H118 10.37 5.49 16.47", "the path's end": "O70 8.83 5.65 12.18; Cu78 9.08 5.51 14.01; Cu83 7.30 3.20 13.88; Cu87 4.69 3.59 13.53; Cu90 11.84 5.15 13.77; Cu92 6.19 5.97 14.07; O95 6.01 4.26 14.79; Si97 5.48 4.09 16.41; C98 3.62 4.28 16.43; H99 3.10 3.46 15.95; H100 3.27 4.33 17.47; H101 3.31 5.22 15.95; C102 5.96 2.36 16.90; H103 5.52 1.63 16.21; H104 5.58 2.12 17.90; H105 7.04 2.21 16.91; C106 6.28 5.44 17.38; H107 7.30 5.60 17.02; H108 6.31 5.20 18.45; H109 5.72 6.37 17.27; C110 9.91 6.44 16.58; N111 9.23 5.42 15.82; C112 9.42 4.13 16.47; H113 9.69 7.44 16.18; H114 11.01 6.32 16.60; H115 9.58 6.43 17.63; H116 8.87 3.34 15.94; H117 9.03 4.16 17.50; H118 10.47 3.82 16.52"}, "run_times": ["search for the step's paths with the learned potential PET-MAD and D3(BJ) (118 atoms): 8,366 s on 16 vCPUs (AMD EPYC).", "first guesses at the step's saddles with the learned potential PET-MAD and D3(BJ) (118 atoms): 706 s on 16 vCPUs (AMD EPYC).", "searches for saddles and their ends with a learned potential, and not DFT, 3 runs (118 atoms): 32 to 207 s each on one shared H100.", "turning groups about their bonds, with no energies: 3 s on 4 vCPUs (AMD EPYC).", "relaxations with a learned potential, and not DFT, 2 runs (118 atoms): 24 to 36 s each on one shared H100.", "checks of the proposed structures with the learned potential PET-MAD and D3(BJ), 2 runs (118 atoms): 27 to 378 s each on 8 vCPUs (AMD EPYC, Intel Xeon).", "r²SCAN+rVV10 relaxation in our DFT code, with the learned potential PET-MAD choosing the steps, 9 runs (96 to 118 atoms): 44 to 441 s each on 16 vCPUs (AMD EPYC, Intel Xeon).", "r²SCAN+rVV10 single point in our DFT code, with a search for lower electronic states, 14 runs (96 to 118 atoms): 90 to 882 s each on 16 vCPUs (AMD EPYC, Intel Xeon).", "r²SCAN+rVV10 relaxation of a molecule in our DFT code, with the learned potential PET-MAD choosing the steps (22 atoms): 37 s on 8 vCPUs (AMD EPYC).", "r²SCAN+rVV10 single point of a molecule in our DFT code, with a search for lower electronic states (22 atoms): 52 s on 8 vCPUs (AMD EPYC).", "r²SCAN+rVV10 search for saddles and their ends in our DFT code, with the learned potential PET-MAD choosing the steps (118 atoms): 11,559 s on 16 vCPUs (AMD EPYC).", "search for the lowest product with the learned potential PET-MAD and D3(BJ) (118 atoms): 364 s on 16 vCPUs (AMD EPYC).", "rev-vdW-DF2 single point in our DFT code, with a search for lower electronic states, 2 runs (96 to 118 atoms): 209 to 1,452 s each on 16 vCPUs (Intel Xeon).", "RPBE single point in our DFT code, with a search for lower electronic states, 2 runs (96 to 118 atoms): 133 to 297 s each on 16 vCPUs (AMD EPYC, Intel Xeon).", "HSE06-D3(BJ) single point in our DFT code, with a search for lower electronic states, 2 runs (96 to 118 atoms): 474 to 906 s each on 16 vCPUs (AMD EPYC).", "rev-vdW-DF2 single point of a molecule in our DFT code, with a search for lower electronic states (22 atoms): 30 s on 8 vCPUs (AMD EPYC).", "RPBE single point of a molecule in our DFT code, with a search for lower electronic states (22 atoms): 18 s on 8 vCPUs (AMD EPYC).", "HSE06-D3(BJ) single point of a molecule in our DFT code, with a search for lower electronic states (22 atoms): 15 s on one H200.", "rev-vdW-DF2 single points on 3 structures in our DFT code, with a search for lower electronic states (118 atoms): 453 s on 16 vCPUs (AMD EPYC).", "RPBE single points on 3 structures in our DFT code, with a search for lower electronic states (118 atoms): 187 s on 16 vCPUs (AMD EPYC).", "HSE06-D3(BJ) single points on 3 structures in our DFT code, with a search for lower electronic states (118 atoms): 4,587 s on 16 vCPUs (Intel Xeon).", "r²SCAN+rVV10 force constants by finite differences in our DFT code, 4 runs (96 to 118 atoms): 832 to 2,979 s each on 16 vCPUs (AMD EPYC, Intel Xeon).", "r²SCAN+rVV10 force constants by finite differences in our DFT code (22 atoms): 278 s on 8 vCPUs (AMD EPYC)."]}